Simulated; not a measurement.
{"formula": "FrKMnBr4", "space_group": "P2_1/m", "property": "relaxed structure and formation energy", "method": {"name": "r²SCAN+U+rVV10 (U = 1.7 eV on Mn)", "program": "dft", "known_error": "On oxides and halides with a U in our tests, it missed measured formation enthalpies by 0.03 eV per atom and volumes by 2% on average."}, "notes": ["DFT took every step of the relaxation. No distortion of lower symmetry was looked for, except any that an order of spins or orbitals brings, so the crystal may be unstable against one.", "The values with spin–orbit coupling rest on a further run, with no atom moved and the spins started along c. All the others leave it out.", "The hull is built from a list of measured and predicted phases of these elements, in the same method. Most of those were relaxed by a learned potential and then loosely by DFT, which in a few left the potential's cell as it was.", "The energies of the metals with a U, and of O₂, F₂ and Cl₂, each have a shift that is fitted to measured formation enthalpies.", "A label such as Br1 counts that element's sites, in the structure's order.", "Nearly all the compounds of Fr from which the hull is built are copies of like elements' compounds, so a missing competing phase is likelier than usual.", "Francium has no stable isotope, so this crystal is radioactive.", "In our tests on five chlorides and bromides, the gap in r²SCAN with a U was up to 1.5 eV too narrow.", "r²SCAN+U+rVV10 can choose the wrong magnetic order, or give one to a crystal that really has none."], "caution": "Some of these results are doubtful; see the notes after them.", "values": {"formation_energy_eV_per_atom": -1.68, "energy_above_hull_meV_per_atom": 44, "band_gap_eV": 3.99, "gap_is_direct": true, "least_direct_gap_eV": 3.99, "density_g_per_cm3": 4.24, "volume_Å3_per_atom": 35.6, "magnetic_order": "antiferromagnetic", "kind_of_order_is_decided_in_this_method": true, "net_moment_μB_per_formula_unit": 0.0, "formation_energy_with_spin_orbit_eV_per_atom": -1.677, "band_gap_with_spin_orbit_eV": 3.93, "dimensions_of_bonding": 3, "is_polar": false, "nearest_neighbours_Å": {"Mn–Br": 2.47, "K–Br": 3.26, "Fr–Br": 3.57}, "neighbours": {"Fr": "11 Br at 3.57 to 4.33 Å and 1 Mn at 4.06 Å", "K": "9 Br at 3.26 to 4.02 Å and 2 Mn at 3.63 and 3.91 Å", "Mn": "4 Br (1 at 2.47 and 3 at 2.50 Å) [MnBr₄ tetrahedron, angles 105 to 117°]", "Br1": "1 Mn at 2.47 Å, 1 K at 3.47 Å and 4 Fr (1 at 3.80, 2 at 3.86 and 1 at 4.33 Å)", "Br2": "1 Mn at 2.50 Å, 4 K (1 at 3.26, 1 at 3.63 and 2 at 4.02 Å) and 1 Fr at 3.57 Å", "Br3": "1 Mn at 2.50 Å, 2 K at 3.37 and 3.45 Å and 3 Fr (1 at 3.82, 1 at 4.01 and 1 at 4.21 Å)"}, "lowest_mixture_of_other_formulas": [{"formula": "FrMnBr3", "space_group": "P6_3/mmc", "share_of_atoms": 0.714, "formation_energy_eV_per_atom": -1.622, "structure_is_by_analogy": true}, {"formula": "KBr", "space_group": "Fm-3m", "share_of_atoms": 0.286, "formation_energy_eV_per_atom": -1.979, "structure_is_from": "the Materials Project"}], "energy_above_that_mixture_meV_per_atom": 44}, "structure": {"cell": {"a": 6.721, "b": 7.623, "c": 10.629, "beta": 113.78}, "sites": [["Fr", "2e", 0.1845, 0.25, 0.4114], ["K", "2e", 0.3091, 0.25, 0.9676], ["Mn", "2e", 0.6741, 0.25, 0.7925], ["Br", "2e", 0.8809, 0.25, 0.6455], ["Br", "2e", 0.8879, 0.25, 0.0469], ["Br", "4f", 0.5669, 0.0127, 0.2556]], "relaxed_in": "r²SCAN+U+rVV10 (U = 1.7 eV on Mn)", "before_relaxation": {"source": "a guess, made by putting other elements into another crystal's structure, with its cell estimated from like compounds, by learned potentials and a fit to DFT's volumes", "space_group": "P2_1/m", "cell": {"a": 7.692, "b": 7.726, "c": 9.869, "beta": 108.23}, "sites": [["Fr", "2e", 0.2289, 0.25, 0.4329], ["K", "2e", 0.2839, 0.25, 0.9481], ["Mn", "2e", 0.727, 0.25, 0.8148], ["Br", "2e", 0.9166, 0.25, 0.6477], ["Br", "2e", 0.9222, 0.25, 0.0705], ["Br", "4f", 0.4953, 0.0006, 0.2365]]}}, "notes_on_the_results": {"notes": ["The lowest orders that were compared lie within 1 meV per magnetic atom of each other, so in this method the crystal would order only below about 10 K, if at all, unless other pairs of spins couple more strongly.", "The crystal's relaxation moved far from the starting structure.", "The formation energy is relative to bcc Fr (a calculated form, as the solid has never been made), bcc K, Mn's fitted energy and solid Br₂.", "Another structure of this formula, one built by analogy with a form of CsKMnBr₄, in space group P2_1/m too, lies 4 meV per atom above the crystal, which counts as a tie, and its volume is about 4% larger.", "Occupations of the d shells' natural orbitals, out of 1 for each spin, with U = 1.7 eV on Mn: Mn, majority 1.00 × 2, 0.99 × 3 and minority 0.08 × 3, 0.04 × 2.", "The band gap is direct, at Γ."]}, "run_times": {"relaxation_and_ground_state": ["r²SCAN+U+rVV10 single point, 20 runs (spin-polarised): from 12 s (14 atoms, 24 k-points, light settings) to 83 s (28 atoms, 36 k-points, light settings) on 16 vCPUs, summing to 11 min.", "r²SCAN+U+rVV10 relaxation, 4 runs (14 atoms, spin-polarised): from 56 s (24 k-points, 2 steps) to 7.6 min (3×3×3 k-mesh, 21 steps) on 16 vCPUs (Intel Xeon), summing to 13 min.", "r²SCAN+U+rVV10 single point with band energies, 3 runs (14 atoms, spin-polarised): from 22 s (12 k-points, bands at 13 k-points) to 1.9 min (80 k-points, bands at 10 k-points) on 16 vCPUs, summing to 4.0 min.", "r²SCAN+U+rVV10+SOC single point with band energies (14 atoms, 12 k-points, bands at 13 k-points): 2.0 min on 16 vCPUs (Intel Xeon).", "Together these used 7.9 vCPU-hours."]}}